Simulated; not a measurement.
{"formula": "NbMoRhIr", "space_group": "Pmmm", "property": "relaxed structure and formation energy", "method": {"name": "r²SCAN", "program": "dft", "known_error": "On alloys and other crystals with few anions or none in our tests, it missed measured formation enthalpies by 0.05 eV per atom and volumes by 1.5% on average. Its competing phases and elements may have used any of our builds. Put on one zero, their energies agreed within 0.13 meV per atom in nine of ten, but about one magnetic run in fifty ended in another state."}, "notes": ["A learned potential took the relaxation's first steps, and DFT finished it. No distortion of lower symmetry was looked for, except any that an order of spins or orbitals brings, so the crystal may be unstable against one.", "The values with spin–orbit coupling rest on a further run, with no atom moved. All the others leave it out.", "The hull is built from a list of measured and predicted phases of these elements, in the same method. Most of those were relaxed by a learned potential and then loosely by DFT, which in a few left the potential's cell as it was.", "In our tests the cohesive energies of 22 transition metals missed by 0.4 eV per atom on average, and a compound carries its elements' errors in proportion.", "The states at the Fermi level are averaged over about 0.1 eV.", "The formation energy is relative to bcc Nb, bcc Mo, fcc Rh and fcc Ir.", "Our list of phases has no other structure of this formula, so none was compared."], "structure": {"cell": {"a": 3.892, "b": 3.932, "c": 3.959}, "sites": [["Nb", "1a", 0, 0, 0], ["Mo", "1g", 0, 0.5, 0.5], ["Rh", "1f", 0.5, 0.5, 0], ["Ir", "1d", 0.5, 0, 0.5]], "relaxed_in": "r²SCAN", "before_relaxation": {"source": "a calculated one from the Alexandria database", "space_group": "Pmmm", "cell": {"a": 3.919, "b": 3.962, "c": 3.992}, "sites": [["Nb", "1a", 0, 0, 0], ["Mo", "1g", 0, 0.5, 0.5], ["Rh", "1f", 0.5, 0.5, 0], ["Ir", "1d", 0.5, 0, 0.5]]}}, "values": {"formation_energy_eV_per_atom": -0.404, "energy_above_hull_meV_per_atom": 52, "cohesive_energy_eV_per_atom": 6.56, "band_gap_eV": 0.0, "states_at_fermi_level_per_eV_per_atom": 0.74, "unenhanced_sommerfeld_coefficient_mJ_per_K2_per_mol_of_atoms": 1.74, "density_g_per_cm3": 13.27, "volume_Å3_per_atom": 15.14, "magnetic_order": "none", "formation_energy_with_spin_orbit_eV_per_atom": -0.405, "band_gap_with_spin_orbit_eV": 0.0, "states_at_fermi_level_with_spin_orbit_per_eV_per_atom": 0.74, "dimensions_of_bonding": 3, "is_polar": false, "nearest_neighbours_Å": {"Mo–Ir": 2.77, "Nb–Rh": 2.77}, "neighbours": {"Nb": "4 Rh at 2.77 Å, 4 Ir at 2.78 Å and 4 Mo at 2.79 Å [cuboctahedron]", "Mo": "4 Ir at 2.77 Å, 4 Rh at 2.78 Å and 4 Nb at 2.79 Å [cuboctahedron]", "Rh": "4 Nb at 2.77 Å, 4 Mo at 2.78 Å and 4 Ir at 2.79 Å [cuboctahedron]", "Ir": "4 Mo at 2.77 Å, 4 Nb at 2.78 Å and 4 Rh at 2.79 Å [cuboctahedron]"}, "shortest_distances_of_other_pairs_Å": {"Nb–Nb": 3.89, "Mo–Mo": 3.89, "Rh–Rh": 3.89, "Ir–Ir": 3.89}, "lowest_mixture_of_other_formulas": [{"formula": "NbRh3", "space_group": "P6_3/mmc", "share_of_atoms": 0.333, "formation_energy_eV_per_atom": -0.582, "structure_is_from": "the Materials Project"}, {"formula": "NbMo15", "space_group": "Pm-3m", "share_of_atoms": 0.267, "formation_energy_eV_per_atom": -0.026, "structure_is_by_analogy": true}, {"formula": "NbIr3", "space_group": "P6_3/mmc", "share_of_atoms": 0.2, "formation_energy_eV_per_atom": -0.687, "structure_is_by_analogy": true}, {"formula": "NbIr", "space_group": "Cmcm", "share_of_atoms": 0.2, "formation_energy_eV_per_atom": -0.59}], "energy_above_that_mixture_meV_per_atom": 52}, "notes_on_the_results": {"notes": ["The NbIr₃ in the mixture lies 9 meV per atom below a measured form, which is in space group Pm-3m (COD 1538111).", "No lower state came from starting with parallel or opposed spins."]}, "run_times": {"relaxation_and_ground_state": ["The learned potential PET-MAD, first guess at the structure, which DFT may not use (4 atoms): 10 s on 4 vCPUs (Intel Xeon).", "r²SCAN single point, 11 runs: from 6 s (4 atoms, 128 k-points, spin-polarised) to 20 s (8 atoms, 250 k-points, spin-polarised, light settings) on 4 vCPUs (AMD EPYC), summing to 2.2 min.", "r²SCAN relaxation (4 atoms, 588 k-points, 4 steps): 11 s on 4 vCPUs (AMD EPYC).", "r²SCAN relaxation (4 atoms, 3,456 k-points, 6 steps): 20 s on 16 vCPUs (AMD EPYC).", "r²SCAN single point with band energies (4 atoms, 686 k-points, bands at 569 k-points): 17 s on 4 vCPUs (AMD EPYC).", "r²SCAN single point with density of states (4 atoms, 2,304 k-points): 21 s on 4 vCPUs (AMD EPYC).", "r²SCAN+SOC single point with density of states (4 atoms, 2,304 k-points): 20 s on 16 vCPUs (AMD EPYC).", "Together these used 24 vCPU-minutes."]}}